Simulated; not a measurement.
{"formula": "Sc11Ru4", "space_group": "Fm-3m", "property": "Raman spectrum", "method": {"name": "harmonic modes at Γ, from force constants by perturbation theory in r²SCAN", "program": "The DFT code, with our own scripts for the modes and their symmetries", "known_error": "In our tests on 8 metals, half of 23 measured Raman lines were met within 2.1%, but three were 13 to 15% off."}, "notes": ["The lines' areas aren't calculated.", "The k-points can move a metal's low modes far: in our tests a denser mesh raised one by half in one metal, and made a large imaginary one real in another."], "caution": "Some of these results are doubtful; see the notes after them.", "values": {"lines_allowed_by_symmetry": 11, "strongest_line_cm-1": null, "strongest_line_percent_of_area": null, "strongest_line_efficiency_1e-9_per_cm_per_sr": null, "total_efficiency_1e-9_per_cm_per_sr": null, "lines": [{"frequency_cm-1": 76, "symmetry": "T2g", "kinetic_energy_and_motion": "Sc 100%"}, {"frequency_cm-1": 114, "symmetry": "Eg", "kinetic_energy_and_motion": "Sc 100%"}, {"frequency_cm-1": 130, "symmetry": "T2g", "kinetic_energy_and_motion": "Sc 100%"}, {"frequency_cm-1": 175, "symmetry": "A1g", "kinetic_energy_and_motion": "Sc 100%"}, {"frequency_cm-1": 208, "symmetry": "Eg", "kinetic_energy_and_motion": "Sc 100%"}, {"frequency_cm-1": 212, "symmetry": "T2g", "kinetic_energy_and_motion": "Sc 100%"}, {"frequency_cm-1": 224, "symmetry": "A1g", "kinetic_energy_and_motion": "Sc 100%"}, {"frequency_cm-1": 234, "symmetry": "T2g", "kinetic_energy_and_motion": "Sc 100%"}, {"frequency_cm-1": 259, "symmetry": "Eg", "kinetic_energy_and_motion": "Sc 100%"}, {"frequency_cm-1": 264, "symmetry": "T2g", "kinetic_energy_and_motion": "Sc 100%"}, {"frequency_cm-1": 284, "symmetry": "A1g", "kinetic_energy_and_motion": "Sc 100%"}], "optical_modes_by_where_symmetry_allows_them": {"Raman": "3A1g + 3Eg + 5T2g", "infrared": "10T1u", "neither Raman nor infrared": "3A2u + 3Eu + 3T1g + 5T2u"}}, "structure": {"cell": {"a": 13.336}, "sites": [["Sc", "24e", 0.1974, 0, 0], ["Sc", "32f", 0.156, 0.156, 0.156], ["Sc", "32f", 0.3835, 0.3835, 0.3835], ["Ru", "4a", 0, 0, 0], ["Ru", "4b", 0.5, 0.5, 0.5], ["Ru", "24d", 0, 0.25, 0.25]], "relaxed_in": "r²SCAN", "starting_structure": "a calculated one from the Materials Project"}, "ground_state": {"method": "r²SCAN", "program": "dft", "energy_above_hull_meV_per_atom": 0, "magnetic_order": "none"}, "notes_on_the_results": {"notes": ["In r²SCAN the crystal has no gap, so any laser would be in resonance.", "A separate calculation of its harmonic spectrum, by frozen waves, found no imaginary mode at its own wavevectors."]}, "run_times": {"this_property": ["r²SCAN DFPT Γ-point phonons with their ground state (30 atoms, 6×6×6 k-mesh): 60 min on 32 vCPUs (AMD EPYC)."]}}